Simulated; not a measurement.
{"formula": "NaSbF4", "space_group": "P2_1/c", "property": "spin–orbit splittings at the band edges", "method": {"name": "r²SCAN with spin–orbit coupling", "program": "dft", "known_error": "In our tests on 11 semiconductors with no atom heavier than tellurium, r²SCAN's split-off energies were typically 5% under the measured ones (in Carrier and Wei, arXiv:cond-mat/0403409), while its gaps are usually too narrow, and its spin splittings have had only one test against measurement (Sakano et al., arXiv:1205.3005)."}, "notes": ["The bands, and so the gap, were made self-consistent with spin–orbit coupling, with no atom moved.", "The crystal has an inversion, which with time reversal keeps every level twofold, so no band's spins are split.", "Coordinates of k are in the reciprocal axes of the conventional cell.", "The remaining notes are on the crystal's structure and ground state.", "The gap of a halide in r²SCAN+rVV10 is typically 25 to 35% too narrow, by our tests."], "caution": "The crystal's structure or ground state is in some doubt; see the notes after the results.", "values": {"r²SCAN_gap_without_the_coupling_eV": 4.76, "r²SCAN_gap_with_the_coupling_eV": 4.73, "valence_top_at": "Γ", "conduction_bottom_at": "near k = (0.5, 0.27, 0)", "valence_spin_splitting_meV": 0, "valence_spin_splitting_coefficient_α_eV_Å": 0, "conduction_spin_splitting_meV": 0, "conduction_spin_splitting_coefficient_α_eV_Å": 0}, "structure": {"cell": {"a": 7.87, "b": 5.316, "c": 8.486, "beta": 97.54}, "sites": [["Na", "4e", 0.1221, 0.2203, 0.1478], ["Sb", "4e", 0.336, 0.7366, 0.3709], ["F", "4e", 0.1221, 0.5653, 0.8488], ["F", "4e", 0.1631, 0.0353, 0.9166], ["F", "4e", 0.2623, 0.5997, 0.157], ["F", "4e", 0.394, 0.0449, 0.2332]], "relaxed_in": "r²SCAN+rVV10", "starting_structure": "a measured one from the Crystallography Open Database"}, "ground_state": {"method": "r²SCAN+rVV10", "program": "dft", "energy_above_hull_meV_per_atom": 0, "magnetic_order": "none"}, "notes_on_the_results": {"notes": ["Without the coupling, neither edge is a threefold level that lies clear of the other bands, so no split-off energy is given.", "The remaining notes are on the crystal's structure and ground state.", "Its volume ends 8% smaller than in the measured structure from which it began. The calculation leaves out thermal and zero-point expansion.", "Learned potentials relaxed some other structures of this formula and put them higher, and DFT didn't calculate them, so one may still be lower."]}, "run_times": {"this_property": ["r²SCAN single point (24 atoms, 32 k-points): 19 s on 4 vCPUs (AMD EPYC).", "r²SCAN single point (24 atoms, 120 k-points): 13 s on 16 vCPUs (AMD EPYC).", "r²SCAN single point with band energies, 2 runs (24 atoms, 32 k-points): 12 s (bands at 24 k-points) and 16 s (bands at 84 k-points) on 16 vCPUs (AMD EPYC).", "r²SCAN+SOC single point with band energies (24 atoms, 32 k-points, with a search for the band edges over many further k-points): 37 s on 16 vCPUs (AMD EPYC).", "Together these used 22 vCPU-minutes."]}}